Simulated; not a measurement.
{"formula": "C26H20O4", "space_group": "P-1", "property": "band gap", "method": {"name": "HSE06, without phonons or spin–orbit coupling, but for the values that name the coupling", "program": "dft", "known_error": "In our tests on crystals of molecules or rare-gas atoms, HSE06's gap was 2 to 4.6 eV narrower than our G₀W₀'s and 3.8 narrower than one measured band gap, though 0.3 above one edge of absorption."}, "notes": ["HSE06's band edges were sought on its k-mesh, at points where the ground state's bands lie at or near their edges, and where its own levels pointed to a narrower gap. So a place that symmetry doesn't fix is usually taken from those bands, and is only rough.", "Coordinates of k are in the reciprocal axes of the conventional cell."], "structure": {"cell": {"a": 6.024, "b": 8.175, "c": 9.657, "alpha": 85.99, "beta": 88.34, "gamma": 80.67}, "sites": [["C", "2i", 0.0473, 0.2275, 0.029], ["C", "2i", 0.0643, 0.695, 0.2078], ["C", "2i", 0.0625, 0.4334, 0.5311], ["C", "2i", 0.1044, 0.7692, 0.0772], ["C", "2i", 0.1304, 0.3744, 0.7703], ["C", "2i", 0.2386, 0.3014, 1.0058], ["C", "2i", 0.2616, 0.21, 0.414], ["C", "2i", 0.2629, 0.0494, 0.3753], ["C", "2i", 0.2811, 0.3756, 0.8762], ["C", "2i", 0.3707, 0.9459, 0.7319], ["C", "2i", 0.3749, 0.7857, 0.6915], ["C", "2i", 0.441, 0.2939, 0.3817], ["C", "2i", 0.4479, 0.9724, 0.3025], ["H", "2i", 0.0189, 0.1666, 0.1295], ["H", "2i", 0.121, -0.0134, 0.4029], ["H", "2i", 0.1802, 0.6935, 0.2919], ["H", "2i", 0.2537, 0.8267, 0.0592], ["H", "2i", 0.2276, 1.0081, 0.7889], ["H", "2i", 0.2347, 0.7204, 0.7155], ["H", "2i", 0.3559, 0.3001, 0.0891], ["H", "2i", 0.4296, 0.4334, 0.8556], ["H", "2i", 0.4394, 0.4189, 0.4128], ["H", "2i", 0.4523, 0.8466, 0.2728], ["O", "2i", 0.0696, 0.2793, 0.4856], ["O", "2i", 0.1882, 0.4476, 0.643]], "relaxed_in": "r²SCAN+rVV10", "starting_structure": "a measured one from the Crystallography Open Database"}, "values": {"band_gap_eV": 4.93, "gap_type": "indirect, but nearly direct", "valence_top_at": "near k = (−0.34, 0.43, 0.2)", "conduction_bottom_at": "zone-boundary point k = (0, 0, 0.5)", "least_direct_gap_eV": 4.94, "least_direct_gap_at": "near k = (0.44, 0.58, −0.08)", "band_gap_with_spin_orbit_eV": 4.93}, "ground_state": {"method": "r²SCAN+rVV10", "program": "dft", "energy_above_hull_meV_per_atom": 245, "band_gap_eV": 4.12, "magnetic_order": "none"}, "notes_on_the_results": {"notes": ["Spin–orbit coupling doesn't change the gap in r²SCAN on this structure, and so is taken not to change HSE06's."]}, "run_times": {"this_property": ["HSE06 single point with band energies (50 atoms, 12 k-points, bands at 10 k-points): 25 s on 16 vCPUs (AMD EPYC).", "r²SCAN single point, 2 runs (50 atoms): 7 s (24 k-points) and 16 s (84 k-points) on 16 vCPUs (AMD EPYC).", "r²SCAN single point with band energies, 3 runs (50 atoms, 24 k-points): from 13 s (bands at 30 k-points) to 20 s (bands at 107 k-points) on 16 vCPUs (AMD EPYC), summing to 48 s.", "r²SCAN+SOC single point with band energies (50 atoms, 24 k-points, with a search for the band edges over many further k-points): 18 s on 16 vCPUs (AMD EPYC).", "Together these used 30 vCPU-minutes.", "Of these, the runs added for a study of the band edges with spin–orbit coupling (methods run: r²SCAN, r²SCAN+SOC) used 24 vCPU-minutes.", "A calculation may also rest on runs that weren't added for it."]}}